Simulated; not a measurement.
{"formula": "Ca2Mn2As2N", "space_group": "I4/mmm", "property": "orbital make-up of the electronic states", "method": {"name": "r²SCAN, with Löwdin's projections of the states", "program": "our DFT code", "known_error": "In our tests on 61 crystals, our DFT code and VASP agreed within 0.05 eV on a centre and 1 point on a share nine times in ten, but another choice of orbitals often changes a share by 10 to 60% of itself, and typically moves a centre by 0.1 eV, or by 0.3 for an early metal's d and 0.7 for a metal's p."}, "notes": ["Our DFT code projects the states on free atoms' orbitals, made orthogonal by Löwdin's method, and our own script averages over energy, so counts and shares are approximate.", "A shell's centre is the mean energy of the middle 80% of its filled states, over all its element's atoms, and its marks are the means around their 10% and 90% points. Its count includes its share of the bonds, so a formally empty shell has one too.", "What a shell has below the lowest energy that is counted, as in the 2s bands of N, O and F, is left out, so its count can be short.", "Energies are from the Fermi level, and states are counted down to −12 eV, or −17 for As 4s. A shell may have gaps between its marks, so its centre is a mean and needn't be a level. Weight in a distant band can pull a mark far out, and the centre too.", "Densities of states are of both spins, and are converged to about 5%, except beside narrow peaks and in dips. Those at the Fermi level are averaged over about 0.1 eV, so beside a steep edge they take in its tail.", "The rest of the states lies in shells that aren't named, such as most elements' outer s, or in no orbital, as between the atoms. Most metals' empty p shells aren't projected on, so their neighbours' counts and shares take in part of that weight.", "The empty d shell of Ca is projected on for the shares, and not for the counts.", "The d shell of Ca is wide enough to take in part of the neighbours' states, so its weight at the Fermi level can be too high.", "The remaining notes are on the crystal's structure and ground state.", "r²SCAN can give a metal moments that are too large, or that the real one lacks, and can choose the wrong order."], "values": {"filled_shells": {"Mn 3d": {"electrons_per_atom": 5.4, "centre_eV": -3.23, "lower_mark_eV": -5.0, "upper_mark_eV": -1.2}, "As 4s": {"electrons_per_atom": 1.8, "centre_eV": -10.63, "lower_mark_eV": -11.0, "upper_mark_eV": -8.4}, "As 4p": {"electrons_per_atom": 4.6, "centre_eV": -2.4, "lower_mark_eV": -4.4, "upper_mark_eV": -0.6}, "N 2p": {"electrons_per_atom": 4.5, "centre_eV": -3.88, "lower_mark_eV": -5.8, "upper_mark_eV": -1.2}}, "states_at_the_fermi_level_per_eV_per_atom": 0.22, "mean_states_per_eV_per_atom_in_ranges_from_the_fermi_level": {"−1.5 to 0 eV": 0.52, "−0.3 to 0 eV": 0.31, "0 to 0.3 eV": 0.12, "0 to 1.5 eV": 0.23}, "shares_at_the_fermi_level_percent": {"As 4p": 40, "Mn 3d": 33, "Ca 3d": 13, "N 2p": 8, "the rest": 5}, "states_at_the_fermi_level_per_eV_per_atom_of_its_element": {"Ca 3d": 0.098, "Mn 3d": 0.25, "As 4s": 0.003, "As 4p": 0.31, "N 2p": 0.13}}, "structure": {"cell": {"a": 4.128, "c": 14.961}, "sites": [["Ca", "4e", 0, 0, 0.1641], ["Mn", "4c", 0, 0.5, 0], ["As", "4e", 0, 0, 0.3716], ["N", "2a", 0, 0, 0]], "relaxed_in": "r²SCAN", "starting_structure": "a calculated one from the Alexandria database"}, "ground_state": {"method": "r²SCAN", "program": "our DFT code", "energy_above_hull_meV_per_atom": 0, "magnetic_order": "antiferromagnetic"}, "notes_on_the_results": {"notes": ["Within 1.5 eV of the Fermi level the density of states, per eV and atom and averaged over about 0.1 eV, is highest (0.74) at the upper end of that range. Within 1.5 eV of the Fermi level it is lowest (0.083) at +0.20 eV."]}, "run_times": {"this_property": ["Our DFT code, r²SCAN single point with density of states, 2 runs (14 atoms, 243 k-points, 1,280-point k-mesh for the density of states, spin-polarised): 56 to 57 s each on 16 vCPUs (Intel Xeon).", "Of these, the runs added for the analysis of the shells (methods run: r²SCAN) used 15 vCPU-minutes.", "Of these, the runs added for the analysis of the Fermi level (methods run: r²SCAN) used 15 vCPU-minutes.", "A calculation may also rest on runs that weren't added for it."]}}